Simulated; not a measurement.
{"formula": "Ca3CoGa3", "space_group": "C2/m", "property": "relaxed structure and formation energy", "method": {"name": "r²SCAN", "program": "dft", "known_error": "On magnetic metals in our tests, it missed measured formation enthalpies by 0.08 eV per atom and volumes by 2% on average. Its competing phases and elements may have used any of our builds. Put on one zero, their energies agreed within 0.13 meV per atom in nine of ten, but about one magnetic run in fifty ended in another state."}, "notes": ["A learned potential took the relaxation's first steps, and DFT finished it. No distortion of lower symmetry was looked for, except any that an order of spins or orbitals brings, so the crystal may be unstable against one.", "The hull is built from a list of measured and predicted phases of these elements, in the same method. Most of those were relaxed by a learned potential and then loosely by DFT, which in a few left the potential's cell as it was.", "In our tests the cohesive energies of 22 transition metals missed by 0.4 eV per atom on average, and a compound carries its elements' errors in proportion.", "The states at the Fermi level are averaged over about 0.1 eV.", "A label such as Ca1 counts that element's sites, in the structure's order.", "The formation energy is relative to fcc Ca, ferromagnetic fcc Co (lower in r²SCAN than its usual form) and α-Ga.", "Our list of phases has no other structure of this formula, so none was compared.", "r²SCAN puts the magnetic metals Cr, Fe and Co too low in energy beside many of their compounds, so one that has been made can seem unstable, most of all where that element is among its competing phases. In our tests, the formation energies of CoSb, Co₂P, Zr₂Co, HfCo₂, FeGe, FeSi and Cr₃Si lay about 0.1 to 0.2 eV per atom above measured ones, but those of Pt's alloys with Cr or Fe (CrPt₃, FePt, FePt₃ and Fe₃Pt) lay about as far below.", "r²SCAN can give a metal moments that are too large, or that the real one lacks, and can choose the wrong order."], "caution": "Some of these results are doubtful; see the notes after them.", "values": {"formation_energy_eV_per_atom": -0.386, "energy_above_hull_meV_per_atom": 72, "cohesive_energy_eV_per_atom": 3.17, "band_gap_eV": 0.0, "states_at_fermi_level_per_eV_per_atom": 0.5, "unenhanced_sommerfeld_coefficient_mJ_per_K2_per_mol_of_atoms": 1.18, "density_g_per_cm3": 3.98, "volume_Å3_per_atom": 23.15, "magnetic_order": "antiferromagnetic", "kind_of_order_is_decided_in_this_method": true, "net_moment_μB_per_formula_unit": 0.0, "dimensions_of_bonding": 3, "is_polar": false, "nearest_neighbours_Å": {"Co–Ga": 2.43, "Ga–Ga": 2.59, "Ca–Ga": 3.03, "Ca–Co": 3.1}, "neighbours": {"Ca1": "4 Co (3 at 3.10 and 1 at 3.28 Å), 7 Ga at 3.14 to 3.36 Å and 3 Ca (1 at 3.58 and 2 at 3.70 Å)", "Ca2": "7 Ga at 3.14 to 3.30 Å and 6 Ca at 3.69 to 3.86 Å", "Ca3": "6 Ga at 3.03 to 3.29 Å, 2 Co at 3.49 Å and 6 Ca (3 at 3.70, 2 at 3.85 and 1 at 3.95 Å)", "Co": "4 Ga (1 at 2.43, 2 at 2.45 and 1 at 2.46 Å), 6 Ca (3 at 3.10, 1 at 3.28 and 2 at 3.49 Å) and 2 Co at 3.37 Å", "Ga1": "3 Co (2 at 2.45 and 1 at 2.46 Å), 6 Ca at 3.03 to 3.36 Å and 1 Ga at 3.18 Å", "Ga2": "2 Ga at 2.59 and 2.61 Å (116° apart) and 7 Ca at 3.12 to 3.18 Å", "Ga3": "1 Co at 2.43 Å, 1 Ga at 2.61 Å (Co–Ga–Ga 126°) and 7 Ca at 3.08 to 3.30 Å"}, "lowest_mixture_of_other_formulas": [{"formula": "CaGa", "space_group": "Cmcm", "share_of_atoms": 0.857, "formation_energy_eV_per_atom": -0.534, "structure_is_from": "the Materials Project"}, {"formula": "Co", "share_of_atoms": 0.143}], "energy_above_that_mixture_meV_per_atom": 72}, "structure": {"cell": {"a": 10.84, "b": 4.411, "c": 14.612, "beta": 111.88}, "sites": [["Ca", "4i", 0.0275, 0, 0.3866], ["Ca", "4i", 0.1017, 0, 0.9229], ["Ca", "4i", 0.2573, 0, 0.2309], ["Co", "4i", 0.2614, 0, 0.5898], ["Ga", "4i", 0.3419, 0, 0.453], ["Ga", "4i", 0.394, 0, 0.9204], ["Ga", "4i", 0.4324, 0, 0.7546]], "relaxed_in": "r²SCAN", "before_relaxation": {"source": "a calculated one from the Alexandria database", "space_group": "C2/m", "cell": {"a": 11.061, "b": 4.275, "c": 14.761, "beta": 111.41}, "sites": [["Ca", "4i", 0.0253, 0, 0.3892], ["Ca", "4i", 0.1046, 0, 0.9205], ["Ca", "4i", 0.2561, 0, 0.2349], ["Co", "4i", 0.2638, 0, 0.5893], ["Ga", "4i", 0.3388, 0, 0.4532], ["Ga", "4i", 0.3929, 0, 0.9206], ["Ga", "4i", 0.4356, 0, 0.7509]]}}, "notes_on_the_results": {"notes": ["In its magnetic order, a distortion shifts atoms by up to 0.02 Å, which is averaged out in the structure that is given."]}, "run_times": {"relaxation_and_ground_state": ["The learned potential PET-OMat, first guess at the structure, which DFT may not use (14 atoms): 10 s on 4 vCPUs (AMD EPYC).", "r²SCAN single point (14 atoms, 36 k-points, spin-polarised): 35 s on 4 vCPUs (AMD EPYC).", "r²SCAN single point, 19 runs: from 8 s (14 atoms, 144 k-points, light settings) to 98 s (28 atoms, 162 k-points, spin-polarised) on 16 vCPUs (AMD EPYC), summing to 12 min.", "r²SCAN relaxation, 2 runs (spin-polarised): 51 s (14 atoms, 144 k-points, 7 steps) and 1.7 min (28 atoms, 80 k-points, 5 steps) on 16 vCPUs (AMD EPYC).", "r²SCAN single point with band energies (28 atoms, 162 k-points, bands at 208 k-points, spin-polarised): 4.7 min on 16 vCPUs (AMD EPYC).", "Together these used 5.2 vCPU-hours."]}}